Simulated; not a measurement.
{"formula": "ZnInAlS4", "space_group": "I-4", "property": "relaxed structure and formation energy", "method": {"name": "r²SCAN", "program": "dft", "known_error": "On compounds other than oxides and halides in our tests, it missed measured formation enthalpies by 0.06 eV per atom and volumes by 1.6% on average. Its competing phases and elements may have used any of our builds. Put on one zero, their energies agreed within 0.13 meV per atom in nine of ten, but about one magnetic run in fifty ended in another state."}, "notes": ["A learned potential took the relaxation's first steps, and DFT finished it. No distortion of lower symmetry was looked for, except any that an order of spins or orbitals brings, so the crystal may be unstable against one.", "The hull is built from a list of measured and predicted phases of these elements, in the same method. Most of those were relaxed by a learned potential and then loosely by DFT, which in a few left the potential's cell as it was.", "Our list of phases has no other structure of this formula, so none was compared.", "The gap in r²SCAN is typically 20 to 30% too narrow, by our tests."], "values": {"formation_energy_eV_per_atom": -1.013, "energy_above_hull_meV_per_atom": 3, "cohesive_energy_eV_per_atom": 3.77, "band_gap_eV": 2.69, "gap_is_direct": true, "least_direct_gap_eV": 2.69, "density_g_per_cm3": 3.5, "volume_Å3_per_atom": 22.71, "magnetic_order": "none", "dimensions_of_bonding": 3, "is_polar": false, "nearest_neighbours_Å": {"Al–S": 2.26, "Zn–S": 2.34, "In–S": 2.48}, "neighbours": {"Zn": "4 S at 2.34 Å [ZnS₄ tetrahedron]", "In": "4 S at 2.48 Å [InS₄ tetrahedron]", "Al": "4 S at 2.26 Å [AlS₄ tetrahedron, angles 106 to 116°]", "S": "1 Al at 2.26 Å, 1 Zn at 2.34 Å and 1 In at 2.48 Å"}, "shortest_distances_of_other_pairs_Å": {"Zn–Al": 3.8, "In–Al": 3.8, "Zn–In": 3.91}, "lowest_mixture_of_other_formulas": [{"formula": "ZnAl2S4", "space_group": "Fd-3m", "share_of_atoms": 0.5, "formation_energy_eV_per_atom": -1.204, "structure_is_from": "the Materials Project"}, {"formula": "In2S3", "space_group": "I4_1/amd", "share_of_atoms": 0.357, "formation_energy_eV_per_atom": -0.767, "structure_is_from": "the Materials Project"}, {"formula": "ZnS", "space_group": "F-43m", "share_of_atoms": 0.143, "formation_energy_eV_per_atom": -0.982, "structure_is_from": "the Materials Project"}], "energy_above_that_mixture_meV_per_atom": 3}, "structure": {"cell": {"a": 5.526, "c": 10.413}, "sites": [["Zn", "2a", 0, 0, 0], ["In", "2b", 0, 0, 0.5], ["Al", "2c", 0, 0.5, 0.25], ["S", "8g", 0.2345, 0.2444, 0.1354]], "relaxed_in": "r²SCAN", "before_relaxation": {"source": "a calculated one, made by putting other elements into a structure from the Materials Project or the Crystallography Open Database and relaxing it with the learned potential PET-OMat", "space_group": "I-4", "cell": {"a": 5.594, "c": 10.445}, "sites": [["Zn", "2a", 0, 0, 0], ["In", "2b", 0, 0, 0.5], ["Al", "2c", 0, 0.5, 0.25], ["S", "8g", 0.2344, 0.2454, 0.136]]}}, "notes_on_the_results": {"notes": ["Through its 4 S, Zn shares corners with 4 In and 4 Al. Through its 4 S, In shares corners with 4 Zn and 4 Al. Through its 4 S, Al shares corners with 4 Zn and 4 In.", "The formation energy is relative to hcp Zn, tetragonal In, fcc Al and orthorhombic S₈.", "No moments survive from a start with parallel spins.", "The band gap is direct, at Γ."]}, "run_times": {"relaxation_and_ground_state": ["The learned potential PET-MAD, first guess at the structure, which DFT may not use (7 atoms): 12 s on 4 vCPUs (Intel Xeon).", "r²SCAN single point, 2 runs (7 atoms): 12 s (245 k-points) and 26 s (4×4×4 k-mesh, spin-polarised) on 4 vCPUs.", "r²SCAN relaxation (7 atoms, 4×4×4 k-mesh, 4 steps): 5 s on 4 vCPUs (AMD EPYC 9R45).", "r²SCAN single point with band energies, 2 runs (7 atoms, 4×4×4 k-mesh): 11 s (bands at 33 k-points) and 17 s (bands at 80 k-points) on 4 vCPUs (AMD EPYC).", "Together these used 5.5 vCPU-minutes."]}}